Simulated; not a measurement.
{"series": "Knocking Ni, kicked with any ligands of its own, off bare NiAl(110), along the normal, after a modification (added Cl)", "what_changes": "the coverage, and with it the site", "about": "These values are gathered from the members' own records, and the series may have further members that aren't given here. A pair of members is compared in the methods that have both. The methods disagree on it if two put it in opposite orders, each by more than any stated margin, and it's otherwise too close to tell if one is within that margin. Signs are counted likewise. A percentage is null where the mean size is within the margin. Agreement between methods doesn't show that they're right.", "quantities": [{"quantity": "the least kick that takes it off, in eV", "methods_and_checks": ["Molecular dynamics in r²SCAN in VASP, on few k-points, with each threshold found to within 3%. Where surfaces are compared, each has one site, chosen for its few bonds to the host, and beside a foreign atom if any is. It needn't be the easiest site. A group's atoms all get the same velocity, and the threshold for a recoil of just one of them could be quite different. A sample was searched again in other functionals. Three thresholds in r²SCAN were checked against electron-beam damage. A threshold's largest part is the energy to free an atom, which was checked by 24 elements' cohesive energies, without zero-point or spin–orbit terms. In r²SCAN those are a mean of 0.36 eV (6%) off, and the differences between elements 0.51 eV (25%), of which 94% have the right sign. The three thresholds meet the marks that were set beforehand, and those differences miss theirs, of 20%. Neither check has a surface of this sort, so it's unchecked."], "members": [{"member": "none: Ni from atom 48, with 10 bonds to Al and Ni", "r²SCAN": 6.06}, {"member": "4 in the cell, or 4.3 per nm²: Ni from atom 54, with 11 bonds to Al, Cl and Ni", "note": "It probably has to squeeze past another atom. Its own record lists doubts.", "r²SCAN": 7.04}]}, {"quantity": "the frozen removal energy, in eV", "methods_and_checks": ["In VASP, on few k-points. The energy to take the kicked atoms far away with every atom frozen, theirs and the slab's, as single points on the r²SCAN structure. The slab and the free atoms are each neutral, and each the lowest that a few starting spins led to. The other methods start from r²SCAN's electronic states, and only rVV10 has long-range dispersion. Nothing relaxes, so it's more than a desorption energy. It can't be measured."], "members": [{"member": "none: Ni from atom 48, with 10 bonds to Al and Ni", "r²SCAN": 5.96, "r²SCAN+rVV10": 6.17, "PBEsol": 6.77, "RPBE": 5.38}, {"member": "4 in the cell, or 4.3 per nm²: Ni from atom 54, with 11 bonds to Al, Cl and Ni", "note": "Its own record lists doubts.", "r²SCAN": 5.61, "r²SCAN+rVV10": 5.84, "PBEsol": 6.47, "RPBE": 4.97}], "agreement": {"margin": 0.1, "all methods": {"on_each_member's_sign": {"agree": 2, "disagree": 0}, "on_each_pair's_order": {"agree": 1, "disagree": 0}}, "r²SCAN+rVV10 against r²SCAN": {"on_each_member's_sign": {"agree": 2, "disagree": 0}, "on_each_pair's_order": {"agree": 1, "disagree": 0}, "mean_difference": 0.22, "mean_absolute_difference_as_percent_of_the_mean_size": 3.8, "mean_absolute_difference_in_changes_between_members_as_percent_of_their_mean_size": 5.7}, "PBEsol against r²SCAN": {"on_each_member's_sign": {"agree": 2, "disagree": 0}, "on_each_pair's_order": {"agree": 1, "disagree": 0}, "mean_difference": 0.835, "mean_absolute_difference_as_percent_of_the_mean_size": 14.4, "mean_absolute_difference_in_changes_between_members_as_percent_of_their_mean_size": 14.3}, "RPBE against r²SCAN": {"on_each_member's_sign": {"agree": 2, "disagree": 0}, "on_each_pair's_order": {"agree": 1, "disagree": 0}, "mean_difference": -0.61, "mean_absolute_difference_as_percent_of_the_mean_size": 10.5, "mean_absolute_difference_in_changes_between_members_as_percent_of_their_mean_size": 17.1}}}]}